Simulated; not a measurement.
{"formula": "Ag2CuVTe4", "space_group": "P-42m", "property": "dielectric response", "method": {"name": "r²SCAN perturbation theory for the field, and r²SCAN+rVV10 finite displacements for the vibrations, at 0 K", "program": "dft", "known_error": "In our tests against measurements, in r²SCAN, electronic permittivities over 5, in transition metals' compounds, were typically 16% too high (12 crystals), and static ones under 20 in those compounds were 13% off (10, mostly measured at room temperature)."}, "notes": ["In our tests on crystals that have gaps under 1.5 eV and no Pb or Bi, the electronic permittivity was up to 40% off.", "Our six compounds of Cu had electronic permittivities 15 to 38% too high.", "The indices and the reflectance, at normal incidence, hold well below the gap and above the vibrations, and the polarisability is by Clausius and Mossotti's relation. A single permittivity is a mean over directions, and the single index and the reflectance follow from the mean electronic permittivity. The principal indices are listed lowest first, and the birefringence is their spread.", "Tensors have x along a and y in the plane of a and b, and a Born tensor is that of the atom at its site's listed position, with a row for each direction of the field.", "The listed frequencies are harmonic, at Γ and transverse, with each degenerate set given once. Stability away from Γ wasn't calculated.", "The static permittivity is for a cell that keeps its shape, so it leaves out any part from a piezoelectric strain.", "The values leave out spin–orbit coupling.", "The remaining notes are on the crystal's structure and ground state.", "r²SCAN+rVV10 puts Cu's and Ag's filled d levels too high, so such a compound's gap is typically 0.6 to 1.1 eV too narrow, and can close."], "caution": "Some of these results are doubtful; see the notes after them.", "values": {"static_permittivity": 10.0, "electronic_permittivity": 9.07, "ionic_permittivity": 0.97, "refractive_index": 3.01, "principal_refractive_indices": [2.946, 2.946, 3.137], "birefringence": 0.191, "reflectance_below_the_gap": 0.251, "electronic_polarisability_Å3_per_formula_unit": 40.5, "static_permittivity_tensor": [[9.62, 0, 0], [0, 9.62, 0], [0, 0, 10.9]], "electronic_permittivity_tensor": [[8.68, 0, 0], [0, 8.68, 0], [0, 0, 9.84]], "born_charges_e": [{"site": "Ag", "mean": 0.29, "tensor": [[0.15, 0, 0], [0, 0.43, 0], [0, 0, 0.29]]}, {"site": "Cu", "mean": 0.11, "tensor": [[0.06, 0, 0], [0, 0.06, 0], [0, 0, 0.2]]}, {"site": "V", "mean": 0.73, "tensor": [[0.61, 0, 0], [0, 0.61, 0], [0, 0, 0.98]]}, {"site": "Te", "mean": -0.36, "tensor": [[-0.32, -0.76, 0.71], [-0.76, -0.32, 0.71], [0.89, 0.89, -0.44]]}], "infrared_active_frequencies_cm-1": [45, 77, 90, 128, 136, 160, 188, 195, 266, 276], "permittivity_that_each_adds": [0.01, 0.55, 0.29, 0.01, 0.01, 0.01, 0.0, 0.0, 0.04, 0.04], "other_optical_frequencies_cm-1": [36, 142, 146, 153, 157], "highest_polar_longitudinal_frequency_cm-1": 277}, "structure": {"cell": {"a": 6.275, "c": 5.911}, "sites": [["Ag", "2e", 0.5, 0, 0], ["Cu", "1b", 0.5, 0.5, 0.5], ["V", "1d", 0.5, 0.5, 0], ["Te", "4n", 0.2643, 0.2643, 0.2625]], "relaxed_in": "r²SCAN+rVV10", "starting_structure": "a calculated one, made by putting other elements into a structure from the Materials Project or the Crystallography Open Database and relaxing it with the learned potential PET-OMat"}, "ground_state": {"method": "r²SCAN+rVV10", "program": "dft", "energy_above_hull_meV_per_atom": 63, "magnetic_order": "none"}, "notes_on_the_results": {"notes": ["The least direct gap is only 0.90 eV in r²SCAN+rVV10, whose gaps are usually too narrow, so the electronic permittivity and the figures that grow with it may be too large. In our tests r²SCAN's ε∞ was 7% above measurement in GaAs, but 29% in Cu₂O, whose band edge has d states.", "Of the 0.97 that the ions add to the mean permittivity, 0.55 comes from the vibration at 77 cm⁻¹ (kinetic energy 57% Te and 39% Ag) and 0.29 from that at 90 cm⁻¹ (73% Te and 24% Cu). The polar vibrations' mean frequency, weighted by what each adds and taken over inverse squares, is 85 cm⁻¹.", "The lowest optical vibration's kinetic energy is 56% Ag and 44% Te, and the highest one's 83% V and 14% Te.", "The remaining notes are on the crystal's structure and ground state.", "The crystal's relaxation began in space group Cmm2 with 8 atoms in the primitive cell, and ended within 0.03 Å of the higher symmetry of space group P-42m."]}, "run_times": {"this_property": ["r²SCAN+rVV10 finite-difference Γ-point phonons with their ground state (8 atoms, 96 k-points): 6.7 min on 16 vCPUs (AMD EPYC).", "r²SCAN DFPT permittivity and Born charges with their ground state (8 atoms, 96 k-points, 10×10×10 k-mesh for the field's response in a reduced basis): 5.9 min on 16 vCPUs (AMD EPYC).", "Together these used 3.3 vCPU-hours."]}}